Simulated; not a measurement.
{"formula": "Sc5ZrRh4", "space_group": "P4/mmm", "property": "relaxed structure and formation energy", "method": {"name": "r²SCAN", "program": "dft", "known_error": "On alloys and other crystals with few anions or none in our tests, it missed measured formation enthalpies by 0.05 eV per atom and volumes by 1.5% on average. Its competing phases and elements may have used any of our builds. Put on one zero, their energies agreed within 0.13 meV per atom in nine of ten, but about one magnetic run in fifty ended in another state."}, "notes": ["A learned potential took the relaxation's first steps, and DFT finished it. No distortion of lower symmetry was looked for, except any that an order of spins or orbitals brings, so the crystal may be unstable against one.", "The hull is built from a list of measured and predicted phases of these elements, in the same method. Most of those were relaxed by a learned potential and then loosely by DFT, which in a few left the potential's cell as it was.", "In our tests the cohesive energies of 22 transition metals missed by 0.4 eV per atom on average, and a compound carries its elements' errors in proportion.", "The states at the Fermi level are averaged over about 0.1 eV.", "A label such as Sc1 counts that element's sites, in the structure's order.", "The formation energy is relative to hcp Sc (ferromagnetic in r²SCAN, unlike the real metal; the moments lower that metal by about 40 meV per Sc atom), ω-Zr (lower in r²SCAN than its usual form) and fcc Rh.", "Our list of phases has no other structure of this formula, so none was compared."], "caution": "Some of these results are doubtful; see the notes after them.", "structure": {"cell": {"a": 3.219, "c": 17.353}, "sites": [["Sc", "1a", 0, 0, 0], ["Sc", "2g", 0, 0, 0.185], ["Sc", "2g", 0, 0, 0.3688], ["Zr", "1d", 0.5, 0.5, 0.5], ["Rh", "2h", 0.5, 0.5, 0.0925], ["Rh", "2h", 0.5, 0.5, 0.2774]], "relaxed_in": "r²SCAN", "before_relaxation": {"source": "a calculated one from the Alexandria database", "space_group": "P4/mmm", "cell": {"a": 3.227, "c": 17.406}, "sites": [["Sc", "1a", 0, 0, 0], ["Sc", "2g", 0, 0, 0.1865], ["Sc", "2g", 0, 0, 0.3717], ["Zr", "1d", 0.5, 0.5, 0.5], ["Rh", "2h", 0.5, 0.5, 0.0932], ["Rh", "2h", 0.5, 0.5, 0.2795]]}}, "values": {"formation_energy_eV_per_atom": -0.84, "energy_above_hull_meV_per_atom": 27, "cohesive_energy_eV_per_atom": 5.6, "band_gap_eV": 0.0, "states_at_fermi_level_per_eV_per_atom": 0.51, "unenhanced_sommerfeld_coefficient_mJ_per_K2_per_mol_of_atoms": 1.19, "density_g_per_cm3": 6.72, "volume_Å3_per_atom": 17.98, "magnetic_order": "antiferromagnetic", "kind_of_order_is_decided_in_this_method": true, "net_moment_μB_per_formula_unit": 0.0, "dimensions_of_bonding": 3, "is_polar": false, "nearest_neighbours_Å": {"Sc–Rh": 2.77, "Sc–Zr": 3.22}, "neighbours": {"Sc1": "8 Rh at 2.78 Å and 6 Sc (2 at 3.21 and 4 at 3.22 Å)", "Sc2": "8 Rh (4 at 2.78 and 4 at 2.79 Å) and 6 Sc (1 at 3.19, 1 at 3.21 and 4 at 3.22 Å)", "Sc3": "4 Rh at 2.77 Å, 5 Sc (1 at 3.19 and 4 at 3.22 Å) and 4 Zr at 3.22 Å", "Zr": "8 Sc at 3.22 Å and 4 Zr at 3.22 Å [cuboctahedron]", "Rh1": "8 Sc (4 at 2.78 and 4 at 2.79 Å) and 6 Rh (2 at 3.21 and 4 at 3.22 Å)", "Rh2": "8 Sc (4 at 2.77 and 4 at 2.78 Å) and 5 Rh (1 at 3.21 and 4 at 3.22 Å)"}, "shortest_distances_of_other_pairs_Å": {"Zr–Rh": 3.86}, "lowest_mixture_of_other_formulas": [{"formula": "ScRh", "space_group": "Pm-3m", "share_of_atoms": 0.7, "formation_energy_eV_per_atom": -1.075, "structure_is_from": "the Materials Project"}, {"formula": "Sc11Rh4", "space_group": "Fm-3m", "share_of_atoms": 0.188, "formation_energy_eV_per_atom": -0.601, "structure_is_by_analogy": true}, {"formula": "ScZr8", "space_group": "P6/mmm", "share_of_atoms": 0.113, "formation_energy_eV_per_atom": -0.02, "structure_is_by_analogy": true}], "energy_above_that_mixture_meV_per_atom": 27}, "notes_on_the_results": {"notes": ["The relaxed crystal is itself among the listed phases, one from Alexandria.", "Only some starts reach its moments, and DFT often gives such a metal moments that the real one lacks, so this one's may not be real."]}, "run_times": {"relaxation_and_ground_state": ["The learned potential PET-MAD, first guess at the structure, which DFT may not use (10 atoms): 16 s on 4 vCPUs (AMD EPYC).", "r²SCAN single point, 10 runs (10 atoms): from 8 s (196 k-points, light settings) to 19 s (196 k-points, spin-polarised, light settings) on 4 vCPUs (AMD EPYC), summing to 2.1 min.", "r²SCAN single point, 6 runs (20 atoms, spin-polarised): from 12 s (98 k-points, light settings) to 39 s (256 k-points) on 16 vCPUs (AMD EPYC), summing to 2.0 min.", "r²SCAN relaxation, 5 runs (256 k-points, spin-polarised): from 18 s (10 atoms, 4 steps) to 39 s (20 atoms, 4 steps) on 16 vCPUs (AMD EPYC), summing to 2.0 min.", "r²SCAN single point with band energies (20 atoms, 256 k-points, bands at 91 k-points, spin-polarised): 54 s on 16 vCPUs (AMD EPYC).", "Together these used 89 vCPU-minutes."]}}